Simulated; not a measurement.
{"formula": "CaCTeO5", "space_group": "Pbca", "property": "orbital make-up of the electronic states", "method": {"name": "r²SCAN, with Löwdin's projections of the states", "program": "our DFT code", "known_error": "In our tests on 61 crystals, our DFT code and VASP agreed within 0.05 eV on a centre and 1 point on a share nine times in ten, but another choice of orbitals often changes a share by 10 to 60% of itself, and typically moves a centre by 0.1 eV, or by 0.3 for an early metal's d and 0.7 for a metal's p."}, "notes": ["Our DFT code projects the states on free atoms' orbitals, made orthogonal by Löwdin's method, and our own script averages over energy, so counts and shares are approximate.", "A shell's centre is the mean energy of the middle 80% of its filled states, over all its element's atoms, and its marks are the means around their 10% and 90% points. Its count includes its share of the bonds, so a formally empty shell has one too.", "What a shell has below the lowest energy that is counted, as in the 2s bands of N, O and F, is left out, so its count can be short.", "Energies are from the valence-band top, and states are counted down to −12 eV, or −17 for Te 5s. A shell may have gaps between its marks, so its centre is a mean and needn't be a level. Weight in a distant band can pull a mark far out, and the centre too.", "The shares of the highest filled and the lowest empty state are means over any states that are degenerate with them. Those within 0.3 eV can differ, since a flatter band nearby can outweigh that state.", "The rest of the states lies in shells that aren't named, such as most elements' outer s, or in no orbital, as between the atoms. Most metals' empty p shells aren't projected on, so their neighbours' counts and shares take in part of that weight.", "The empty d shell of Ca is projected on for the shares, and not for the counts.", "The d shell of Ca is wide enough to take in part of the neighbours' states, so its weight in the filled states can be too high.", "These states are calculated without spin–orbit coupling, which would split Te 5p.", "The remaining notes are on the crystal's structure and ground state.", "The gap in r²SCAN is typically 20 to 30% too narrow, by our tests."], "structure": {"cell": {"a": 6.94, "b": 11.176, "c": 10.588}, "sites": [["Ca", "8c", 0.0189, 0.1721, 0.01], ["C", "8c", 0.2353, 0.2385, 0.2439], ["Te", "8c", 0.0922, 0.5154, 0.8665], ["O", "8c", 0.0213, 0.6086, 0.0263], ["O", "8c", 0.1426, 0.1391, 0.2252], ["O", "8c", 0.1572, 0.5031, 0.4194], ["O", "8c", 0.2199, 0.7301, 0.8574], ["O", "8c", 0.2272, 0.6961, 0.6492]], "relaxed_in": "r²SCAN", "starting_structure": "a measured one from the Crystallography Open Database"}, "values": {"filled_shells": {"C 2p": {"electrons_per_atom": 1.4, "centre_eV": -6.02, "lower_mark_eV": -6.7, "upper_mark_eV": -4.9}, "Te 5s": {"electrons_per_atom": 1.4, "centre_eV": -8.01, "lower_mark_eV": -10.7, "upper_mark_eV": -0.7}, "Te 5p": {"electrons_per_atom": 1.9, "centre_eV": -4.03, "lower_mark_eV": -7.4, "upper_mark_eV": -1.0}, "O 2p": {"electrons_per_atom": 4.9, "centre_eV": -2.83, "lower_mark_eV": -6.9, "upper_mark_eV": -0.7}}, "shares_within_0.3_eV_of_the_valence_band_top_percent": {"O 2p": 80, "Te 5p": 9, "Te 5s": 9, "Ca 3d": 1, "the rest": 2}, "shares_within_0.3_eV_of_the_conduction_band_bottom_percent": {"Te 5p": 58, "O 2p": 19, "Ca 3d": 3, "C 2p": 3, "the rest": 16}, "shares_of_the_highest_filled_state_percent": {"O 2p": 87, "Te 5p": 7, "Te 5s": 5, "the rest": 1}, "shares_of_the_lowest_empty_state_percent": {"Te 5p": 54, "O 2p": 19, "C 2p": 6, "Ca 3d": 4, "Te 5s": 1, "the rest": 16}}, "ground_state": {"method": "r²SCAN", "program": "our DFT code", "energy_above_hull_meV_per_atom": 0, "magnetic_order": "none"}, "run_times": {"this_property": ["Our DFT code, r²SCAN single point with density of states, 2 runs (64 atoms, 36 k-points, 240-point k-mesh for the density of states): 2.9 to 3.0 min each on 16 vCPUs (AMD EPYC).", "Of these, the runs added for the analysis of the shells (methods run: r²SCAN) used 48 vCPU-minutes.", "Of these, the runs added for the analysis of the band edges (methods run: r²SCAN) used 46 vCPU-minutes.", "A calculation may also rest on runs that weren't added for it."]}}